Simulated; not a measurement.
{"material": "amorphous As₂₉Sb₂₄Se₄₇", "family": "chalcogenide glasses", "design": {"Ge": 0, "As": 29, "Sb": 24, "Si": 0, "Ga": 0, "chalcogens": {"Se": 100}}, "nominal_atomic_percent": {"As": 29, "Sb": 24, "Se": 47.0}, "method": "One small cell of this glass, which a learned potential quenched from the melt. r²SCAN-D3 in the DFT code relaxed the atoms without spin, in a cell whose volume the potential had set, and HSE06 was run on the result. A gap lies between a cell's highest filled and lowest empty levels at Γ. The gap without tail states leaves about four orbitals per hundred atoms out of each band. The formation energy is from the elements' crystals, with no correction. The quench is many orders of magnitude faster than any real melt's, and the glass has no hydrogen or pores, so a deposited film may be denser or lighter. This composition may crystallise or unmix when it is really melted. In tests r²SCAN-D3 lowered the potential's resting cells by 20 to 75 meV/atom, so the potential's structures are approximate. No glass with Sb and without Ge was compared with measurements. In such selenides this potential has given Sb four Se at 2.72 Å, where measured Ge–Ga–Sb–Se glasses have three at 2.58 Å, so this network may be its artefact.", "check_against_measurements": "None of these values has been checked against measurements.", "atoms_in_the_cell": {"As": 23, "Sb": 19, "Se": 38}, "shows_crystalline_order": false, "formation_energy_ev_per_atom": -0.081, "r2scan_gap_ev": 1.149, "r2scan_gap_without_tail_states_ev": 1.573, "hse06_gap_ev": 1.514, "hse06_gap_without_tail_states_ev": 1.957, "relaxation": {"converged": true, "steps": 19, "energy_change_ev": -2.336, "largest_force_left_ev_per_angstrom": 0.042}, "structure_from_the_learned_potential": {"cubic_cell_side_angstrom": 13.42, "positions_angstrom": {"As": [[7.758, 4.837, 2.655], [0.196, 5.826, 7.362], [4.84, 9.205, 6.791], [3.504, 7.491, 9.842], [7.392, 1.725, 1.172], [3.204, 7.423, 7.364], [5.784, 5.851, 6.625], [4.492, 7.078, 0.888], [3.612, 12.99, 10.29], [3.372, 10.349, 5.089], [0.836, 1.404, 5.787], [0.535, 3.482, 4.416], [5.307, 11.53, 3.997], [1.9, 2.14, 7.939], [9.337, 3.246, 1.574], [3.235, 0.008, 7.849], [7.982, 0.52, 3.262], [1.93, 5.063, 5.733], [5.852, 3.323, 2.266], [7.621, 6.229, 0.564], [8.498, 10.53, 6.096], [1.264, 8.63, 10.18], [1.288, 7.268, 3.632]], "Sb": [[1.088, 12.036, 10.419], [11.202, 12.937, 7.766], [7.014, 0.34, 8.947], [10.163, 6.517, 12.714], [5.575, 0.509, 12.51], [6.11, 1.972, 4.589], [10.485, 9.124, 9.383], [9.423, 10.473, 12.873], [2.027, 12.31, 1.798], [11.952, 11.357, 2.281], [5.629, 9.817, 12.051], [11.125, 5.005, 6.424], [0.715, 8.494, 7.525], [0.516, 4.75, 9.853], [7.814, 4.139, 8.905], [10.355, 2.467, 10.79], [10.603, 7.855, 4.054], [1.643, 4.547, 0.659], [13.138, 0.94, 13.146]], "Se": [[4.566, 10.83, 9.85], [0.5, 6.791, 1.41], [2.373, 3.338, 2.91], [8.449, 10.579, 8.512], [3.425, 8.765, 12.947], [5.388, 11.732, 0.412], [9.352, 1.454, 8.389], [13.255, 6.98, 11.095], [8.234, 3.729, 11.601], [5.652, 5.677, 12.66], [13.394, 0.038, 2.974], [13.054, 8.898, 4.306], [8.795, 7.832, 10.93], [0.346, 10.787, 0.488], [10.186, 12.179, 5.486], [10.797, 8.617, 0.72], [2.301, 0.809, 0.057], [6.536, 6.448, 8.833], [11.244, 10.959, 11.075], [5.722, 2.59, 9.181], [3.179, 8.778, 3.268], [6.577, 8.211, 1.493], [6.518, 11.979, 6.05], [12.074, 1.732, 6.641], [13.406, 1.016, 10.512], [10.232, 12.61, 0.764], [9.826, 2.034, 3.595], [7.637, 4.377, 6.065], [7.785, 13.187, 11.369], [1.267, 12.029, 7.819], [12.711, 3.455, 0.273], [10.182, 7.426, 6.612], [3.153, 5.205, 10.387], [11.274, 5.389, 3.803], [6.327, 7.896, 5.424], [3.484, 3.523, 6.773], [4.206, 0.246, 3.836], [11.05, 4.626, 9.567]]}}, "structure_relaxed_by_dft": {"cubic_cell_side_angstrom": 13.42, "positions_angstrom": {"As": [[7.713, 4.911, 2.796], [0.224, 5.637, 7.288], [4.932, 9.012, 6.811], [3.502, 7.331, 9.88], [7.561, 1.893, 1.299], [3.306, 7.243, 7.39], [6.008, 5.598, 6.243], [4.468, 7.804, 0.865], [3.453, 13.326, 10.39], [3.343, 10.185, 5.29], [0.991, 1.292, 5.721], [0.609, 3.399, 4.462], [5.223, 11.474, 4.121], [1.94, 2.187, 7.82], [9.473, 3.436, 1.875], [3.205, 0.055, 7.942], [7.935, 0.37, 3.229], [2.07, 4.985, 5.712], [5.852, 3.339, 2.269], [7.713, 6.657, 0.962], [8.38, 10.441, 6.138], [1.301, 8.521, 10.01], [1.042, 7.169, 3.63]], "Sb": [[1.104, 12.005, 10.522], [11.493, 13.02, 8.047], [7.132, 13.126, 9.063], [9.858, 6.387, 12.748], [6.293, 1.235, 12.433], [6.089, 1.856, 4.582], [10.259, 8.855, 9.469], [9.303, 10.352, 12.932], [1.945, 12.08, 1.778], [11.803, 11.275, 2.235], [5.861, 10.518, 12.584], [10.952, 4.885, 6.285], [0.831, 8.263, 7.371], [0.391, 4.75, 9.837], [7.67, 3.835, 8.733], [10.413, 2.794, 10.547], [10.513, 7.84, 3.921], [1.843, 4.398, 0.721], [13.1, 0.919, 13.218]], "Se": [[4.978, 11.505, 9.946], [0.895, 6.831, 1.231], [2.5, 3.292, 2.988], [8.049, 9.922, 8.479], [3.49, 9.386, 12.718], [5.318, 12.657, 0.49], [9.517, 1.441, 8.435], [13.19, 7.027, 10.98], [8.195, 3.691, 11.579], [5.887, 6.248, 12.918], [13.333, 13.257, 2.981], [12.898, 8.964, 3.958], [8.473, 7.767, 11.039], [0.172, 10.715, 0.415], [10.285, 11.925, 5.94], [10.883, 8.529, 0.598], [2.237, 0.605, 0.071], [6.331, 6.079, 8.581], [10.927, 10.887, 10.951], [5.663, 1.846, 8.945], [2.993, 8.673, 3.431], [6.11, 9.341, 1.661], [6.511, 12.041, 6.146], [12.145, 1.553, 6.477], [0.018, 0.99, 10.544], [10.035, 12.522, 0.758], [9.872, 1.78, 3.627], [8.019, 4.215, 5.93], [8.187, 13.222, 11.483], [1.173, 11.995, 7.89], [12.88, 3.496, 0.274], [10.355, 7.37, 6.52], [2.918, 5.061, 10.328], [11.367, 5.468, 3.506], [6.33, 7.787, 5.24], [3.627, 3.434, 6.7], [4.06, 0.172, 4.077], [10.436, 4.984, 9.147]]}}, "run_times": ["a learned potential's quench at 0.5 K/ps in LAMMPS, 4 melts to a run, 4 runs (400 atoms): 4,944 to 6,389 s each on 4 vCPUs (AMD EPYC).", "a learned potential's quench of 6 small cells in LAMMPS (79 atoms): 251 s on 4 vCPUs (Intel Xeon).", "r²SCAN-D3 relaxation, 6 runs (79 to 80 atoms): 182 to 438 s each on 16 vCPUs (AMD EPYC).", "r²SCAN-D3 single point, 6 runs (79 to 80 atoms): 9 to 16 s each on 16 vCPUs (AMD EPYC).", "HSE06 single point, 6 runs (79 to 80 atoms): 28 to 82 s each on 16 vCPUs (AMD EPYC, Intel Xeon)."]}